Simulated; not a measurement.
{"formula": "Ca11Al14O32", "space_group": "C2", "property": "point defect", "of": {"defect": "Al on Ca's site", "site": ["Ca", "4c", 0.1338, 0.3558, 0.3882]}, "method": {"name": "r²SCAN supercell at one k-point, searched from several starting structures in PBEsol, corrected for its size, and set against HSE06's band edges", "program": "VASP 6.6.1, with our DFT code for the band edges and the permittivity, and pydefect 0.10.1 for the correction", "known_error": "This sort of defect wasn't checked systematically, but donors' levels deeper than 0.1 eV were 0.4 eV from measured ones on average, and anion vacancies' 0.6 eV; formation energies were 0.5 eV off for Schottky and Frenkel pairs, nearly all in halides, and a like calculation of neutral oxygen vacancies was 0.8 eV off."}, "notes": ["Charges from +1 to −1 were calculated, in a supercell of 57 atoms whose images lie 10.4 Å apart. There, at one mean-value k-point, away from Γ, VASP relaxed eleven defect structures with PBEsol, and then, with r²SCAN, the best at each charge that the defect held. A relaxation stops, often at its first step in the second functional, once it is predicted to gain under 4 meV more in the first or 8 meV in the second, and that gain is counted. One that runs out of steps may have up to 50 meV left. The size correction (after Kumagai and Oba) uses a static permittivity of 5.8 to 6.3 by axis. Of three sites it is on the one that is lowest at a charge of +1, by 0.47 and 0.96 eV in PBEsol. Its other charges were started only there, and on another site its levels may differ. Of the seven sites that Ca has, only three were calculated.", "Places off the site weren't searched at a charge of +1, and so small an ion may lie lower at one. Only the nearest neighbours are listed, so longer bonds may be left out. HSE06 often makes so wide a gap too narrow, by a few tenths of an eV or, in the widest, by over 2 eV, so levels may lie further from one edge or both than is given, and one just inside the true gap may be missed. The edges' error also passes into the formation energies of charged states, and of those with a shallow or localised carrier.", "The remaining notes are on the crystal's structure and ground state.", "The gap in r²SCAN is typically 20 to 30% too narrow, by our tests."], "caution": "Some of these results are doubtful; see the notes after them.", "values": {"host_band_gap_eV": 4.9, "stable_charges": [1, 0], "further_charges_may_be_stable": true, "transition_levels": [{"charges": "+1/0", "above_valence_band_eV": null, "below_conduction_band_eV": null}], "formation_energy_with_fermi_level_at_valence_band_top_eV": {"+1": -2.17, "0": null, "-1": 7.45}, "formation_energy_with_fermi_level_in_mid_gap_eV": 0.28, "growth_for_these_energies": {"favours_the_defect": "most", "chemical_potentials_from_elements_at_0_K_eV": {"Al": -0.07, "Ca": -0.94}, "in_equilibrium_with": ["the phases into which the crystal would decompose, in its place", "solid CaAl₂O₄ from the Materials Project", "solid CaAl₂ from the Materials Project"]}, "opposite_growth": {"chemical_potentials_from_elements_at_0_K_eV": {"Al": -6.75, "Ca": -5.39}, "in_equilibrium_with": ["the phases into which the crystal would decompose, in its place", "O₂ gas at 1000 K and 1 bar", "solid Ca₅Al₆O₁₄ from the Materials Project"], "adds_to_formation_energy_eV": 2.23}, "unpaired_electrons": {"+1": 0, "0": 1}}, "structure": {"cell": {"a": 16.972, "b": 11.986, "c": 11.945, "beta": 134.74}, "sites": [["Ca", "2a", 0, 0, 0], ["Ca", "2a", 0, 0.4742, 0], ["Ca", "2b", 0, 0.7275, 0.5], ["Ca", "4c", 0.1124, 0.8637, 0.8609], ["Ca", "4c", 0.1338, 0.3558, 0.3882], ["Ca", "4c", 0.2477, 0.1111, 0.6321], ["Ca", "4c", 0.2499, 0.6098, 0.8871], ["Al", "2a", 0, 0.7359, 0], ["Al", "2b", 0, 0.9886, 0.5], ["Al", "4c", 0.017, 0.5936, 0.2498], ["Al", "4c", 0.0176, 0.1269, 0.2868], ["Al", "4c", 0.1255, 0.3592, 0.8735], ["Al", "4c", 0.2263, 0.8772, 0.2124], ["Al", "4c", 0.2325, 0.8434, 0.7496], ["Al", "4c", 0.2492, 0.6098, 0.6251], ["O", "4c", 0.0325, 0.2602, 0.7382], ["O", "4c", 0.0434, 0.4652, 0.8492], ["O", "4c", 0.0556, 0.6449, 0.1548], ["O", "4c", 0.0622, 0.0582, 0.4525], ["O", "4c", 0.0644, 0.6787, 0.748], ["O", "4c", 0.0683, 0.0458, 0.8844], ["O", "4c", 0.0948, 0.8274, 0.034], ["O", "4c", 0.1008, 0.8968, 0.6555], ["O", "4c", 0.1475, 0.5534, 0.436], ["O", "4c", 0.1497, 0.1633, 0.3613], ["O", "4c", 0.1805, 0.4235, 0.2456], ["O", "4c", 0.1918, 0.0145, 0.2232], ["O", "4c", 0.1926, 0.7106, 0.6571], ["O", "4c", 0.2148, 0.4128, 0.8607], ["O", "4c", 0.2174, 0.3052, 0.0659], ["O", "4c", 0.2189, 0.2957, 0.6302]], "relaxed_in": "r²SCAN", "starting_structure": "a calculated one from the Materials Project"}, "ground_state": {"method": "r²SCAN", "program": "our DFT code", "energy_above_hull_meV_per_atom": 14, "magnetic_order": "none"}, "notes_on_the_results": {"notes": ["Aligned by the mean electrostatic potential, HSE06's valence-band top lies 0.75 eV below r²SCAN's, and its conduction-band bottom 0.33 eV above r²SCAN's, whose gap is 3.82 eV with the supercell's settings. Unless it is said below, a deep level stays put while those edges move, so its depth changes by that edge's shift.", "It isn't known whether the defect can turn negative.", "At a charge of +1, it has 5 O at 1.81 to 2.31 Å, where Ca had 6 O at 2.26 to 2.61 Å (of which 1 O is now 3.34 Å away). At a charge of 0 the defect has the localised electron. 43% of its orbital is on one Al, with 47% in all on five O nearby. The Al's 5 bonds to O, of 1.81 to 2.31 Å, change by between −0.13 and +1.61 Å. The Al moves 0.62 Å relative to those neighbours.", "At a charge of −1 it or the atoms near it can rearrange, but the best such structure that was found misses being stable by 0.54 eV where it comes nearest: it has 3 O at 1.82 to 1.98 Å, where Ca had 6 O at 2.26 to 2.61 Å (of which 3 O are now 3.12 to 3.63 Å away), and lies 0.6 Å off the site, and one O atom has moved 0.7 Å away from the defect's site.", "These energies put the crystal 14 meV per atom above its competing phases of other formulas, which is within the functional's error, so it is taken as level with them, which narrows the chemical potentials' range or fixes them.", "The following capture's numbers are only for information, and aren't settled, since the energy of one of its two charges isn't. At a charge of 0 the defect can capture a hole from the valence-band top, which frees 4.17 eV. The atoms then move, by 7.6 amu^½ Å in mass-weighted distance, and give 2.62 eV to phonons, so the emission peaks at 1.56 eV. Of that relaxation, 0.51 eV is the correction for the cell's size, mostly for the ions' polarisation beyond it. The motion and its forces are only those within the cell. By the forces that set off that motion, the phonons' mean energy is 40 meV, and so the Huang–Rhys factor is 65. That makes the band 0.76 eV wide at half its height in the cold, and 0.95 eV at 300 K. The two states' parabolas cross 0.23 eV up, which is the classical barrier to capture without light. Any error in HSE06's gap passes into these energies.", "At a charge of 0 the electron is loosely trapped. In our tests such ones came out up to 1.1 eV deeper than in HSE06, so that charge's energy and levels aren't settled.", "These numbers aren't settled, and are only for information. With the Fermi level at the valence-band top, the formation energy came out at 2.01 eV at a charge of 0. A localised carrier's energy is from an orbital of the distorted cell without it, and moves with its band edge from r²SCAN to HSE06. Counted from the valence-band top, the runs put the level (+1/0) at 4.17 eV.", "O₂ is taken as no richer than at 1000 K and 1 bar, and all else is at 0 K. With the Fermi level less than 2.17 eV above the valence-band top its energy is below zero, so it would form until it had pushed the Fermi level back."]}, "run_times": {"this_property": ["Our DFT code, r²SCAN single point (57 atoms, 16 k-points): 16 s on 16 vCPUs (AMD EPYC).", "Our DFT code, HSE06 single point (57 atoms, 2×2×2 k-mesh): 3.5 min on 32 vCPUs (AMD EPYC).", "Our DFT code, r²SCAN single point with band energies (57 atoms, 3×3×3 k-mesh, bands at 4 k-points): 28 s on 16 vCPUs (AMD EPYC).", "Our DFT code, r²SCAN DFPT Γ-point phonons, permittivity and Born charges with their ground state (57 atoms, 16 k-points, further k-points of its own for the field's response): 6.4 min on 16 vCPUs (AMD EPYC).", "pydefect, finite-size charge corrections, 13 runs: 1 to 2 s each on 4 vCPUs (AMD EPYC), summing to 24 s.", "Its runs, timed or not, include those on the perfect crystal, and any on an element, but not those behind its hull of competing phases."]}}